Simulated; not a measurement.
{"formula": "AgRh2F11", "space_group": "I4/mcm", "property": "magnetocrystalline anisotropy and orbital moments", "method": {"name": "r²SCAN with spin–orbit coupling, by second variation with a local stand-in for r²SCAN's exchange–correlation kernel in the spins' response", "program": "dft", "known_error": "On 20 ferromagnetic metals in our tests, given their measured structures and orders, it had the measured easy direction for 15 and the anisotropy constant within a factor of two for 10, but another order can reverse its sign."}, "notes": ["These values belong to the calculated collinear order, which may well not be the real one, and another order would have others.", "The finest k-mesh has 864 points, with 217 empty bands and a smearing of 0.1 eV.", "An element's sites are numbered as they come in the structure.", "The remaining notes are on the crystal's structure and ground state.", "Without a U, r²SCAN can turn an insulating oxide or halide with moments into a metal.", "r²SCAN can give a metal moments that are too large, or that the real one lacks, and can choose the wrong order."], "caution": "The crystal's structure or ground state is in some doubt; see the notes after the results.", "values": {"anisotropy_constant_MJ_per_m3": null}, "structure": {"cell": {"a": 8.869, "c": 10.236}, "sites": [["Ag", "4a", 0, 0, 0.25], ["Rh", "8h", 0.1586, 0.6586, 0], ["F", "4d", 0, 0.5, 0], ["F", "8h", 0.3037, 0.8037, 0], ["F", "32m", 0.0552, 0.2344, 0.3708]], "relaxed_in": "r²SCAN", "starting_structure": "a calculated one from the Alexandria database"}, "ground_state": {"method": "r²SCAN", "program": "dft", "energy_above_hull_meV_per_atom": 48, "magnetic_order": "ferromagnetic", "kind_of_order_is_decided_in_this_method": false}, "notes_on_the_results": {"notes": ["None of the figures below is given as a value, since it is an oxide or a halide that comes out as a metal, which is often false and then spoils the anisotropy.", "Spin–orbit coupling is added to the collinear state by second variation. In r²SCAN the spin moments within atomic spheres are Ag 0.17, Rh 0.92, F1 0.10, F2 0.10, F3 0.13 μB. The net spin moment gives μ₀M = 0.23 T.", "The spins come out lying in the plane at right angles to c. Along c they cost 1.28 meV per magnetic atom more, so K = −2.04 MJ/m³, to within about 0.86 from the k-points and their smearing.", "Orbital moments within atomic spheres, in second variation, with the spins along c and then along b, and positive where parallel to the atom's spin: Ag 0.087 and 0.090; Rh 0.092 and 0.098; F1 0.004 and 0.010; F2 0.006 and 0.015; F3 0.008 and 0.008 μB.", "The remaining notes are on the crystal's structure and ground state.", "The crystal's relaxation began in space group Ibam with 28 atoms in the primitive cell, and ended within 0.03 Å of the higher symmetry of space group I4/mcm.", "The magnetic order is undecided, since the lowest states are too close to rank with confidence.", "The ground state leaves out spin–orbit coupling, which is strong on Rh, and can change or remove the moments, and with them the order and any gap."]}, "run_times": {"this_property": ["r²SCAN single point with force-theorem magnetic anisotropy, 2 runs (28 atoms, 108 k-points, spin-polarised): 1.9 min and 6.2 min (864-point k-mesh for the non-self-consistent bands) on 16 vCPUs (AMD EPYC).", "pymatgen, Ewald sums of magnetic dipoles: 1 s on 4 vCPUs (AMD EPYC).", "Together these used 2.2 vCPU-hours."]}}